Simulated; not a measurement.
{"material": "amorphous P₀.₇Ta₀.₃O₂.₅ on 3C-SiC", "family": "amorphous insulators on silicon, germanium and other cubic channels", "design": {"channel": "3C-SiC", "host": "P", "guest": "Ta", "share": 0.3, "nitrogen": 0}, "what": "one periodic stack of amorphous P₀.₇Ta₀.₃O₂.₅ and 3C-SiC(001), with two interfaces", "formula": "Ta7C60O80P17Si70", "method": "A stack is periodic, with two abrupt interfaces on 3C-SiC(001), and has no native oxide, interlayer, hydrogen or fixed charge. Both of the channel's faces end in Si. The insulator has just enough extra anions to take the electrons of the faces' cut bonds. The insulator was melted and quenched between the faces by the learned potential PET-MAD, with every mass set to 25 u, under restraints that keep the channel whole, its back bonds free of anions, the anions apart and the film unpolarised. Then r²SCAN relaxed it for up to about eight steps at one k-point, with the channel's inner planes held, and lined up the two sides by the potentials at their atoms. The insulator's edges are medians over 6 cells of the glass alone, which PET-MAD quenched and r²SCAN relaxed. They are from PBE0 with 1/ε∞ of exact exchange, in one snapshot of PET-MAD's zero-point and 300 K vibrations. The channel's edges are HSE06's at r²SCAN's lattice, with the valence edge raised as spin–orbit coupling raises r²SCAN's. The code is our DFT code, but for the channel's lattice and spin–orbit shift and the glass's ε∞, which are VASP's.", "check_against_measurements": {"summary": "This method failed its check, against internal photoemission from one group on 12 channels and photoemission from seven groups on silicon. Between channels, a change in the insulator's conduction edge over the channel's valence edge was 0.68 eV off (root mean square), where 0.5 was allowed and predicting no change gives 0.70. A change of insulator was 0.69 eV off for electrons, against 0.64, and 0.87 for holes, against 0.92. Without silica, both were about twice as far off as predicting no change. Against internal photoemission, the conduction edges of insulators other than silica lay 0.5 eV too low on silicon, on average, and 0.5 eV too high on germanium. Barriers for holes were 0.7 eV too high on average, and Al₂O₃'s and HfO₂'s on silicon 0.9 to 2.3 eV too high. Nine of the alloy channels weren't compared, SiGe among them. The channel's gap, which the barrier for electrons subtracts, is unchecked, as are the density, the permittivity and the bonds.", "properties": {}}, "caveats": ["The potential feels no long-range field, and it sets where the ions near the interface end up, and so the interface's dipole. Melting eight pairs again in r²SCAN moved their mean barriers by up to 0.7 eV, and the standard errors leave that out.", "A stack has a gap if r²SCAN gives it over 0.3 eV at its one k-point. The others are averaged in, and the mean is unsound if they are the majority.", "By our own rule, a cell is partly crystallised if its cations' strongest Bragg peak is over half a perfect crystal's. Glassy ones have 0.15 to 0.4 of it, and some lie between.", "The hybrid's gaps of these glasses can miss those of real films by about 2 eV either way. Silica's is 9.9 eV against a measured 8.9 (Afanas'ev and Stesmans, 2000)."], "this_stack": {"electron_barrier_ev": 1.896, "hole_barrier_ev": 2.58, "r2scan_gap_at_one_k_point_ev": 2.127}, "mean_of_all_stacks": {"electron_barrier_ev": null, "hole_barrier_ev": null, "percent_with_a_gap": 40.0}, "partly_crystallised": false, "strongest_bragg_peak_of_the_cations": 0.32, "mean_atom_of_the_channel_faces": {"bonds_to_insulator_anions": 2.0, "bonds_to_insulator_cations": 0.0, "bonds_along_the_face": 0.0, "share_with_under_four_bonds": 0.0}, "largest_force_left_ev_angstrom": 0.098, "quench_ps": 14.4, "structure_from_learned_potential": {"lattice_angstrom": [[8.708, 4.354, 0.0], [-4.354, 8.708, 0.0], [0.0, 0.0, 32.166]], "sites_fractional": [["Si", 0.0355, 0.0181, 0.4089], ["Si", 0.3198, 0.1053, 0.4022], ["Si", 0.1916, 0.3975, 0.4047], ["Si", 0.4767, 0.4919, 0.4025], ["Si", 0.3965, 0.7985, 0.3997], ["Si", 0.6696, 0.895, 0.4069], ["Si", 0.604, 0.202, 0.4046], ["Si", 0.8977, 0.3004, 0.4054], ["Si", 0.7563, 0.592, 0.4097], ["Si", 0.1179, 0.7075, 0.4089], ["C", 0.2513, 0.2524, 0.3708], ["C", 0.3538, 0.9522, 0.3687], ["C", 0.4436, 0.6454, 0.369], ["C", 0.5459, 0.3471, 0.3708], ["C", 0.6517, 0.0482, 0.3723], ["C", 0.7428, 0.7488, 0.3753], ["C", 0.8422, 0.4555, 0.3751], ["C", 0.9545, 0.15, 0.3733], ["C", 0.0486, 0.8535, 0.3764], ["C", 0.1428, 0.5535, 0.3736], ["Si", 0.1014, 0.2006, 0.3379], ["Si", 0.1995, 0.9012, 0.3381], ["Si", 0.2936, 0.5986, 0.3373], ["Si", 0.399, 0.2997, 0.3371], ["Si", 0.503, 0.001, 0.3368], ["Si", 0.5967, 0.698, 0.3377], ["Si", 0.6968, 0.4003, 0.3385], ["Si", 0.8032, 0.0975, 0.3392], ["Si", 0.8979, 0.8004, 0.3409], ["Si", 0.9942, 0.5032, 0.3397], ["C", 0.15, 0.05, 0.3046], ["C", 0.45, 0.15, 0.3046], ["C", 0.35, 0.45, 0.3046], ["C", 0.65, 0.55, 0.3046], ["C", 0.55, 0.85, 0.3046], ["C", 0.85, 0.95, 0.3046], ["C", 0.75, 0.25, 0.3046], ["C", 0.05, 0.35, 0.3046], ["C", 0.95, 0.65, 0.3046], ["C", 0.25, 0.75, 0.3046], ["Si", 0.0, 0.0, 0.2707], ["Si", 0.3, 0.1, 0.2707], ["Si", 0.2, 0.4, 0.2707], ["Si", 0.5, 0.5, 0.2707], ["Si", 0.4, 0.8, 0.2707], ["Si", 0.7, 0.9, 0.2707], ["Si", 0.6, 0.2, 0.2707], ["Si", 0.9, 0.3, 0.2707], ["Si", 0.8, 0.6, 0.2707], ["Si", 0.1, 0.7, 0.2707], ["C", 0.25, 0.25, 0.2369], ["C", 0.35, 0.95, 0.2369], ["C", 0.45, 0.65, 0.2369], ["C", 0.55, 0.35, 0.2369], ["C", 0.65, 0.05, 0.2369], ["C", 0.75, 0.75, 0.2369], ["C", 0.85, 0.45, 0.2369], ["C", 0.95, 0.15, 0.2369], ["C", 0.05, 0.85, 0.2369], ["C", 0.15, 0.55, 0.2369], ["Si", 0.1, 0.2, 0.203], ["Si", 0.2, 0.9, 0.203], ["Si", 0.3, 0.6, 0.203], ["Si", 0.4, 0.3, 0.203], ["Si", 0.5, 1.0, 0.203], ["Si", 0.6, 0.7, 0.203], ["Si", 0.7, 0.4, 0.203], ["Si", 0.8, 0.1, 0.203], ["Si", 0.9, 0.8, 0.203], ["Si", 1.0, 0.5, 0.203], ["C", 0.15, 0.05, 0.1692], ["C", 0.45, 0.15, 0.1692], ["C", 0.35, 0.45, 0.1692], ["C", 0.65, 0.55, 0.1692], ["C", 0.55, 0.85, 0.1692], ["C", 0.85, 0.95, 0.1692], ["C", 0.75, 0.25, 0.1692], ["C", 0.05, 0.35, 0.1692], ["C", 0.95, 0.65, 0.1692], ["C", 0.25, 0.75, 0.1692], ["Si", 0.0, 0.0, 0.1354], ["Si", 0.3, 0.1, 0.1354], ["Si", 0.2, 0.4, 0.1354], ["Si", 0.5, 0.5, 0.1354], ["Si", 0.4, 0.8, 0.1354], ["Si", 0.7, 0.9, 0.1354], ["Si", 0.6, 0.2, 0.1354], ["Si", 0.9, 0.3, 0.1354], ["Si", 0.8, 0.6, 0.1354], ["Si", 0.1, 0.7, 0.1354], ["C", 0.25, 0.25, 0.1015], ["C", 0.35, 0.95, 0.1015], ["C", 0.45, 0.65, 0.1015], ["C", 0.55, 0.35, 0.1015], ["C", 0.65, 0.05, 0.1015], ["C", 0.75, 0.75, 0.1015], ["C", 0.85, 0.45, 0.1015], ["C", 0.95, 0.15, 0.1015], ["C", 0.05, 0.85, 0.1015], ["C", 0.15, 0.55, 0.1015], ["Si", 0.0969, 0.1961, 0.0664], ["Si", 0.2022, 0.8963, 0.0682], ["Si", 0.3013, 0.5984, 0.0682], ["Si", 0.3982, 0.3012, 0.0684], ["Si", 0.5014, 0.0005, 0.0669], ["Si", 0.5992, 0.706, 0.0672], ["Si", 0.6974, 0.4047, 0.0686], ["Si", 0.8021, 0.1021, 0.0661], ["Si", 0.9002, 0.8025, 0.0672], ["Si", 0.9986, 0.4982, 0.0678], ["C", 0.1527, 0.0435, 0.0332], ["C", 0.4453, 0.1534, 0.0354], ["C", 0.3481, 0.449, 0.0342], ["C", 0.6467, 0.5543, 0.0349], ["C", 0.5554, 0.8553, 0.0319], ["C", 0.8569, 0.9543, 0.0297], ["C", 0.7448, 0.2573, 0.0345], ["C", 0.0429, 0.345, 0.0309], ["C", 0.9502, 0.6494, 0.0349], ["C", 0.2532, 0.746, 0.0344], ["Si", 0.0228, 0.9667, 0.9981], ["Si", 0.3026, 0.0977, 0.0009], ["Si", 0.2012, 0.3928, 0.0006], ["Si", 0.4974, 0.5045, 0.0012], ["Si", 0.4028, 0.801, 0.0011], ["Si", 0.7082, 0.9143, 0.9925], ["Si", 0.5904, 0.2104, 0.0026], ["Si", 0.8769, 0.3276, 0.9989], ["Si", 0.7938, 0.6137, 0.0024], ["Si", 0.1063, 0.6821, 0.0023], ["O", 0.6955, 0.1649, 0.7611], ["O", 0.7455, 0.7502, 0.9767], ["O", 0.4484, 0.6512, 0.9772], ["O", 0.9962, 0.0209, 0.6114], ["P", 0.2853, 0.6378, 0.5284], ["P", 0.2, 0.3993, 0.7869], ["O", 0.4809, 0.3246, 0.5007], ["P", 0.9927, 0.9209, 0.7157], ["O", 0.0624, 0.8193, 0.9758], ["O", 0.9301, 0.5988, 0.5242], ["O", 0.0143, 0.7955, 0.7455], ["P", 0.1566, 0.3779, 0.5352], ["O", 0.5893, 0.0319, 0.8225], ["O", 0.2913, 0.8945, 0.8517], ["O", 0.2186, 0.0414, 0.7913], ["O", 0.0444, 0.3519, 0.4275], ["O", 0.9145, 0.2539, 0.7273], ["O", 0.4333, 0.4583, 0.7161], ["O", 0.8978, 0.8336, 0.5014], ["O", 0.815, 0.4413, 0.6241], ["Ta", 0.6178, 0.5179, 0.62], ["O", 0.5467, 0.3571, 0.978], ["O", 0.8409, 0.4753, 0.9767], ["O", 0.2709, 0.4405, 0.6574], ["O", 0.9647, 0.0215, 0.4544], ["O", 0.5779, 0.2938, 0.8184], ["O", 0.6148, 0.5263, 0.7663], ["O", 0.499, 0.7135, 0.7306], ["O", 0.5564, 0.3999, 0.5735], ["P", 0.8533, 0.1516, 0.754], ["O", 0.3421, 0.4521, 0.7969], ["O", 0.265, 0.755, 0.4261], ["P", 0.0154, 0.8785, 0.6232], ["O", 0.2325, 0.6424, 0.5737], ["O", 0.0448, 0.6829, 0.4548], ["O", 0.0294, 0.0627, 0.9542], ["O", 0.4506, 0.6871, 0.8379], ["O", 0.3731, 0.9367, 0.7231], ["Ta", 0.0669, 0.7016, 0.7959], ["O", 0.3442, 0.2223, 0.6911], ["O", 0.519, 0.3473, 0.6504], ["O", 0.6978, 0.53, 0.8545], ["O", 0.0495, 0.8835, 0.8249], ["O", 0.4309, 0.5645, 0.5293], ["O", 0.4496, 0.1606, 0.767], ["O", 0.2838, 0.7676, 0.5064], ["O", 0.8071, 0.6382, 0.4566], ["O", 0.9226, 0.4159, 0.879], ["O", 0.1862, 0.0561, 0.4275], ["O", 0.3487, 0.9489, 0.9773], ["P", 0.8431, 0.491, 0.8436], ["O", 0.932, 0.7667, 0.6008], ["O", 0.9159, 0.6219, 0.8272], ["Ta", 0.2901, 0.1074, 0.7369], ["O", 0.8654, 0.9959, 0.736], ["O", 0.8495, 0.2305, 0.9568], ["P", 0.3931, 0.3668, 0.6762], ["O", 0.1104, 0.523, 0.7724], ["Ta", 0.9205, 0.56, 0.5928], ["P", 0.8458, 0.9792, 0.4838], ["O", 0.127, 0.265, 0.5071], ["P", 0.5769, 0.1535, 0.7965], ["O", 0.4606, 0.1494, 0.4272], ["P", 0.8856, 0.0934, 0.9351], ["Ta", 0.9723, 0.2444, 0.8456], ["O", 0.5115, 0.8548, 0.6623], ["O", 0.0606, 0.5737, 0.6349], ["P", 0.4252, 0.8108, 0.6966], ["O", 0.7209, 0.629, 0.5851], ["O", 0.1526, 0.5394, 0.9769], ["P", 0.4502, 0.401, 0.5384], ["O", 0.048, 0.4184, 0.5678], ["O", 0.1641, 0.8257, 0.6288], ["O", 0.7508, 0.2488, 0.4279], ["O", 0.855, 0.3742, 0.8109], ["O", 0.4455, 0.6091, 0.6224], ["O", 0.3031, 0.3635, 0.5597], ["O", 0.2963, 0.7209, 0.6875], ["O", 0.1327, 0.3435, 0.8272], ["O", 0.2521, 0.2458, 0.9773], ["O", 0.6246, 0.0654, 0.9795], ["Ta", 0.2457, 0.6367, 0.6337], ["O", 0.1258, 0.1001, 0.8606], ["P", 0.3096, 0.7428, 0.8318], ["O", 0.1974, 0.2877, 0.7546], ["O", 0.2626, 0.7601, 0.7858], ["Ta", 0.5092, 0.4767, 0.8331], ["O", 0.4335, 0.434, 0.8793], ["O", 0.3357, 0.4482, 0.4276], ["O", 0.527, 0.8403, 0.4271], ["O", 0.7379, 0.9335, 0.4508], ["O", 0.1864, 0.6571, 0.8476], ["O", 0.9531, 0.8607, 0.6739], ["P", 0.1688, 0.9848, 0.8322], ["O", 0.9217, 0.1333, 0.7988], ["O", 0.8858, 0.1339, 0.8889], ["O", 0.8014, 0.9661, 0.9421], ["O", 0.8028, 0.0736, 0.5154], ["P", 0.9229, 0.684, 0.4863], ["O", 0.1134, 0.019, 0.7147], ["P", 0.561, 0.5627, 0.7244], ["O", 0.6453, 0.5636, 0.6848], ["O", 0.1909, 0.5179, 0.5091], ["O", 0.6107, 0.5372, 0.4285]]}, "structure_after_r2scan": {"lattice_angstrom": [[8.708, 4.354, 0.0], [-4.354, 8.708, 0.0], [0.0, 0.0, 32.166]], "sites_fractional": [["Si", 0.0368, 0.0152, 0.4097], ["Si", 0.3205, 0.1056, 0.4026], ["Si", 0.1945, 0.3971, 0.405], ["Si", 0.4809, 0.494, 0.4021], ["Si", 0.3998, 0.7999, 0.3998], ["Si", 0.6732, 0.8932, 0.4061], ["Si", 0.605, 0.2024, 0.4053], ["Si", 0.8994, 0.3001, 0.4052], ["Si", 0.7623, 0.5892, 0.4091], ["Si", 0.1236, 0.7076, 0.4076], ["C", 0.2523, 0.2522, 0.3711], ["C", 0.3545, 0.953, 0.369], ["C", 0.4454, 0.6469, 0.3688], ["C", 0.5479, 0.3473, 0.371], ["C", 0.6527, 0.0482, 0.3727], ["C", 0.7465, 0.7474, 0.3752], ["C", 0.8441, 0.4538, 0.3744], ["C", 0.9554, 0.1478, 0.374], ["C", 0.0509, 0.8532, 0.3763], ["C", 0.1453, 0.5528, 0.3734], ["Si", 0.102, 0.2001, 0.3384], ["Si", 0.2008, 0.9018, 0.3382], ["Si", 0.2955, 0.5991, 0.3374], ["Si", 0.3999, 0.2999, 0.3375], ["Si", 0.5036, 0.0012, 0.3371], ["Si", 0.5984, 0.698, 0.3378], ["Si", 0.6979, 0.4001, 0.3385], ["Si", 0.8037, 0.0975, 0.3395], ["Si", 0.8996, 0.8002, 0.3408], ["Si", 0.9959, 0.5028, 0.3397], ["C", 0.15, 0.05, 0.3046], ["C", 0.45, 0.15, 0.3046], ["C", 0.35, 0.45, 0.3046], ["C", 0.65, 0.55, 0.3046], ["C", 0.55, 0.85, 0.3046], ["C", 0.85, 0.95, 0.3046], ["C", 0.75, 0.25, 0.3046], ["C", 0.05, 0.35, 0.3046], ["C", 0.95, 0.65, 0.3046], ["C", 0.25, 0.75, 0.3046], ["Si", 0.0, 0.0, 0.2707], ["Si", 0.3, 0.1, 0.2707], ["Si", 0.2, 0.4, 0.2707], ["Si", 0.5, 0.5, 0.2707], ["Si", 0.4, 0.8, 0.2707], ["Si", 0.7, 0.9, 0.2707], ["Si", 0.6, 0.2, 0.2707], ["Si", 0.9, 0.3, 0.2707], ["Si", 0.8, 0.6, 0.2707], ["Si", 0.1, 0.7, 0.2707], ["C", 0.25, 0.25, 0.2369], ["C", 0.35, 0.95, 0.2369], ["C", 0.45, 0.65, 0.2369], ["C", 0.55, 0.35, 0.2369], ["C", 0.65, 0.05, 0.2369], ["C", 0.75, 0.75, 0.2369], ["C", 0.85, 0.45, 0.2369], ["C", 0.95, 0.15, 0.2369], ["C", 0.05, 0.85, 0.2369], ["C", 0.15, 0.55, 0.2369], ["Si", 0.1, 0.2, 0.203], ["Si", 0.2, 0.9, 0.203], ["Si", 0.3, 0.6, 0.203], ["Si", 0.4, 0.3, 0.203], ["Si", 0.5, 1.0, 0.203], ["Si", 0.6, 0.7, 0.203], ["Si", 0.7, 0.4, 0.203], ["Si", 0.8, 0.1, 0.203], ["Si", 0.9, 0.8, 0.203], ["Si", 1.0, 0.5, 0.203], ["C", 0.15, 0.05, 0.1692], ["C", 0.45, 0.15, 0.1692], ["C", 0.35, 0.45, 0.1692], ["C", 0.65, 0.55, 0.1692], ["C", 0.55, 0.85, 0.1692], ["C", 0.85, 0.95, 0.1692], ["C", 0.75, 0.25, 0.1692], ["C", 0.05, 0.35, 0.1692], ["C", 0.95, 0.65, 0.1692], ["C", 0.25, 0.75, 0.1692], ["Si", 0.0, 0.0, 0.1354], ["Si", 0.3, 0.1, 0.1354], ["Si", 0.2, 0.4, 0.1354], ["Si", 0.5, 0.5, 0.1354], ["Si", 0.4, 0.8, 0.1354], ["Si", 0.7, 0.9, 0.1354], ["Si", 0.6, 0.2, 0.1354], ["Si", 0.9, 0.3, 0.1354], ["Si", 0.8, 0.6, 0.1354], ["Si", 0.1, 0.7, 0.1354], ["C", 0.25, 0.25, 0.1015], ["C", 0.35, 0.95, 0.1015], ["C", 0.45, 0.65, 0.1015], ["C", 0.55, 0.35, 0.1015], ["C", 0.65, 0.05, 0.1015], ["C", 0.75, 0.75, 0.1015], ["C", 0.85, 0.45, 0.1015], ["C", 0.95, 0.15, 0.1015], ["C", 0.05, 0.85, 0.1015], ["C", 0.15, 0.55, 0.1015], ["Si", 0.0968, 0.1964, 0.0663], ["Si", 0.2018, 0.8964, 0.0682], ["Si", 0.3013, 0.5977, 0.0682], ["Si", 0.3993, 0.2998, 0.0681], ["Si", 0.4999, 0.0007, 0.0678], ["Si", 0.5986, 0.7025, 0.0681], ["Si", 0.6987, 0.4032, 0.068], ["Si", 0.8029, 0.1029, 0.0663], ["Si", 0.9012, 0.8012, 0.0677], ["Si", 0.9983, 0.4976, 0.0676], ["C", 0.1516, 0.0431, 0.0335], ["C", 0.4479, 0.151, 0.0346], ["C", 0.3489, 0.4481, 0.0342], ["C", 0.6473, 0.5542, 0.0347], ["C", 0.5506, 0.8519, 0.0341], ["C", 0.8562, 0.9528, 0.0311], ["C", 0.7487, 0.2562, 0.0332], ["C", 0.0428, 0.3452, 0.0308], ["C", 0.9498, 0.6493, 0.0352], ["C", 0.2522, 0.7453, 0.0347], ["Si", 0.0195, 0.9669, 0.9988], ["Si", 0.3016, 0.0965, 0.0013], ["Si", 0.2011, 0.3928, 0.0012], ["Si", 0.4986, 0.5019, 0.0014], ["Si", 0.4008, 0.7988, 0.0016], ["Si", 0.6988, 0.907, 0.0003], ["Si", 0.5953, 0.2052, 0.002], ["Si", 0.8801, 0.3288, 0.9971], ["Si", 0.7944, 0.6158, 0.0027], ["Si", 0.1053, 0.6822, 0.0028], ["O", 0.7825, 0.1533, 0.754], ["O", 0.7463, 0.7579, 0.978], ["O", 0.4493, 0.6503, 0.9781], ["O", 0.1036, 0.0135, 0.602], ["P", 0.365, 0.6568, 0.524], ["P", 0.2876, 0.3769, 0.7788], ["O", 0.5616, 0.3428, 0.4902], ["P", 0.0744, 0.9076, 0.7071], ["O", 0.0596, 0.819, 0.9769], ["O", 0.9661, 0.5805, 0.5218], ["O", 0.0961, 0.7735, 0.7333], ["P", 0.2389, 0.3948, 0.5255], ["O", 0.677, 0.005, 0.8115], ["O", 0.3675, 0.8715, 0.8435], ["O", 0.3058, 0.0275, 0.7849], ["O", 0.0451, 0.3533, 0.4275], ["O", 0.0065, 0.2372, 0.7228], ["O", 0.5179, 0.431, 0.7088], ["O", 0.8974, 0.8133, 0.5026], ["O", 0.892, 0.4184, 0.6126], ["Ta", 0.7004, 0.5052, 0.6146], ["O", 0.548, 0.3533, 0.9785], ["O", 0.8406, 0.479, 0.9766], ["O", 0.3493, 0.4203, 0.6514], ["O", 0.9747, 0.0059, 0.4571], ["O", 0.6592, 0.2676, 0.8135], ["O", 0.7001, 0.4932, 0.7599], ["O", 0.5855, 0.6841, 0.7265], ["O", 0.6392, 0.4119, 0.5631], ["P", 0.9408, 0.1364, 0.7491], ["O", 0.429, 0.4304, 0.7895], ["O", 0.269, 0.7553, 0.4264], ["P", 0.109, 0.8713, 0.6151], ["O", 0.3206, 0.6483, 0.5701], ["O", 0.0551, 0.6853, 0.4543], ["O", 0.0312, 0.0628, 0.9562], ["O", 0.5267, 0.6632, 0.8307], ["O", 0.463, 0.9131, 0.7182], ["Ta", 0.1486, 0.6809, 0.7842], ["O", 0.429, 0.1984, 0.6825], ["O", 0.598, 0.3281, 0.641], ["O", 0.7818, 0.5135, 0.8469], ["O", 0.1307, 0.8628, 0.8129], ["O", 0.5094, 0.5798, 0.5213], ["O", 0.5365, 0.1439, 0.7588], ["O", 0.3643, 0.7909, 0.5048], ["O", 0.8228, 0.6125, 0.4572], ["O", 0.0203, 0.4214, 0.8687], ["O", 0.1869, 0.0577, 0.4279], ["O", 0.3501, 0.9473, 0.9782], ["P", 0.9272, 0.48, 0.8343], ["O", 0.0311, 0.7613, 0.5908], ["O", 0.9899, 0.6087, 0.813], ["Ta", 0.3775, 0.0857, 0.7293], ["O", 0.9531, 0.9807, 0.7309], ["O", 0.8644, 0.2421, 0.9525], ["P", 0.4741, 0.3446, 0.6678], ["O", 0.197, 0.499, 0.7639], ["Ta", 0.0, 0.5515, 0.5875], ["P", 0.8513, 0.9616, 0.4843], ["O", 0.2097, 0.2907, 0.4945], ["P", 0.6627, 0.1327, 0.7885], ["O", 0.461, 0.1502, 0.4276], ["P", 0.9063, 0.1079, 0.929], ["Ta", 0.0579, 0.2334, 0.8399], ["O", 0.6073, 0.8269, 0.6594], ["O", 0.1384, 0.5607, 0.6299], ["P", 0.5152, 0.7851, 0.6926], ["O", 0.8052, 0.639, 0.5901], ["O", 0.1527, 0.5397, 0.9777], ["P", 0.5316, 0.4163, 0.5284], ["O", 0.1343, 0.4221, 0.5602], ["O", 0.2497, 0.8127, 0.6288], ["O", 0.7538, 0.2475, 0.4277], ["O", 0.935, 0.3548, 0.8045], ["O", 0.5242, 0.5903, 0.6191], ["O", 0.3856, 0.3754, 0.5494], ["O", 0.3849, 0.6977, 0.6834], ["O", 0.223, 0.3185, 0.8191], ["O", 0.2519, 0.2455, 0.978], ["O", 0.6403, 0.0557, 0.9806], ["Ta", 0.327, 0.6211, 0.6293], ["O", 0.1968, 0.0728, 0.8537], ["P", 0.387, 0.7202, 0.8233], ["O", 0.2872, 0.2668, 0.7461], ["O", 0.3463, 0.7383, 0.7768], ["Ta", 0.5938, 0.4545, 0.8266], ["O", 0.5185, 0.4137, 0.8729], ["O", 0.3402, 0.4489, 0.4268], ["O", 0.5304, 0.843, 0.4269], ["O", 0.7511, 0.9178, 0.4495], ["O", 0.2611, 0.6363, 0.8376], ["O", 0.026, 0.8656, 0.6643], ["P", 0.2466, 0.9643, 0.8238], ["O", 0.0016, 0.1163, 0.7945], ["O", 0.9668, 0.1626, 0.8869], ["O", 0.8058, 0.9997, 0.922], ["O", 0.805, 0.0524, 0.5166], ["P", 0.9367, 0.6694, 0.4853], ["O", 0.2006, 0.999, 0.7079], ["P", 0.6447, 0.5332, 0.7185], ["O", 0.7323, 0.5358, 0.6796], ["O", 0.2634, 0.5447, 0.5042], ["O", 0.6142, 0.5435, 0.4277]]}, "definitions": "The barrier for holes is the channel's valence edge less the insulator's, and that for electrons is the insulator's conduction edge less the channel's. By our own rule, the glass's valence edge passes over one filled level for every 20 anions, which in oxides usually puts it 0.2 to 0.7 eV under the highest, and with nitrogen can put it further. Its conduction edge passes over up to as many empty levels that are spread over fewer than ten atoms.", "notes_on_the_results": {"why_null": "Most of this design's stacks have no gap, so charge can cross their interfaces and pin the line-up. The mean barriers are left null, as are those of each stack with no gap."}, "run_times": ["r²SCAN and HSE06 on the channel's crystal in our DFT code (8 atoms): 9 s on 16 vCPUs (AMD EPYC).", "melt, quench and vibrations of the glass with PET-MAD, 6 runs (105 atoms): 1,469 to 3,062 s each on 4 vCPUs (AMD EPYC, Intel Xeon).", "r²SCAN relaxation of the glass in our DFT code, 6 runs (105 atoms): 200 to 850 s each on 16 vCPUs (AMD EPYC, Intel Xeon).", "levels of the glass in our DFT code, once with HSE06 and twice with dielectric-dependent PBE0, 6 runs (105 atoms): 244 to 574 s each on 16 vCPUs (AMD EPYC, Intel Xeon).", "melt and quench of the insulator on the channel with PET-MAD, 10 runs (234 atoms): 765 to 1,192 s each on 16 vCPUs (AMD EPYC).", "r²SCAN relaxation of the stack in our DFT code, 10 runs (234 atoms): 120 to 383 s each on 16 vCPUs (AMD EPYC, Intel Xeon)."]}